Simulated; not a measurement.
{"material": "amorphous SiO₂/largely crystalline HfO₂ with an oxide layer of Sr, at 10.9×10¹⁴ cations/cm²", "family": "thinner and thicker dipole layers between amorphous silica and largely crystalline hafnia", "design": {"dopant": "Sr", "codopant": null, "share": 50, "cations": 12}, "added_cations_1e14_per_cm2": {"Sr": 10.88}, "method": "Learned potentials made this structure. NEP89 quenched the two films, and PET-MAD relaxed them, and then, with every mass set to 25 u, melted the middle of the stack at 5000 K, held it at 3200 K for 4.5 ps, cooled it to 1400 K in 9 ps and then to 100 K, and relaxed it. r²SCAN at 500 eV (PAW, Γ point, dipole correction) then relaxed it for up to 12 steps, towards 0.12 eV/Å. Atoms tagged 0 stayed where the potentials put them, and those tagged 2 moved as one body. The undoped stacks' and crystalline oxides' values were calculated beforehand in the DFT code, with the same PAW files. A threshold shift is the vacuum step of a blank, which is the same stack with a layer of HfO₂, less this stack's. The blank's layer has as many cations as this one. What HSE06 adds to the blank is taken from a blank with eight. No cell was tested for whether bonds still join the silica to the hafnia.", "check_against_measurements": "At this dose the method failed its check. With La, Al and Y, mean shifts from the blank were 0.37 V off, where predicting no shift gives 0.29, though the three came out in the measured order. From the stack with no layer, which wasn't the check's zero, they were 0.20 V off. The measured values were interpolated or scaled from other doses, and the other elements and quantities are unchecked at this one. Measured with Sr alone, in other stacks: the most negative of five caps of unknown dose (Kirsch et al., Applied Physics Letters, 2008), whose shifts were 0.25 to 0.6 V in size (Sivasubramani et al., VLSI Symposium 2007).", "limits": "There is no silicon channel, gate metal or fixed charge, and the layer was put at the interface by hand. The potentials have no explicit long-range electrostatics. PET-MAD's energies favour large dipoles more than r²SCAN's do, so it probably exaggerates differences between layers. The slab's free faces can set its gap. The melt's height is fixed by an assumed volume for each oxide, which the added thickness mostly repeats.", "note": "This is one small glass. Its step scatters from glass to glass by 0.6 to 1.2 V, depending on the layer, so only the mean of many is a prediction. A state's shares are as the DFT code divides it among the atoms, and another division would give other shares.", "zero_of_the_shifts": "The blank only adds HfO₂ to HfO₂, which should shift nothing, yet its vacuum step lies 0.41 ± 0.05 V from that of the stack with no layer, for an unknown cause. So the zero of these shifts is unsure by about that much, and those from the blank were mostly more negative than the measured ones.", "threshold_shift_of_all_cells_V": {"mean": -1.608, "standard_error": 0.092, "cells": 128, "mean_from_the_stack_with_no_layer": -1.198}, "r2SCAN": {"vacuum_step_hafnia_less_silica_eV": -0.055, "slab_gap_eV": 4.147, "highest_filled_state_shares": {"Si": 0.0, "O": 0.95, "Hf": 0.05, "Sr": 0.0}, "lowest_empty_state_shares": {"Si": 0.27, "O": 0.67, "Hf": 0.0, "Sr": 0.05}, "threshold_shift_V": -1.569, "largest_force_left_eV_per_angstrom": 0.311, "dopants": {"Sr": {"effective_coordination_number": 5.15, "oxygen_bond_angstrom": 2.503, "share_of_its_oxygens_on_Si": 0.56, "share_of_its_oxygens_on_Hf": 0.49}}, "Si_O_Si_bridges": 40, "oxygens_on_one_Si": 16, "O_O_bonds": 0}, "structure_from_the_learned_potentials": {"cell_angstrom": [10.5, 10.5, 30.0], "elements": "Si Si O O O O Si Si O Si Si Si O O Si O O O O O Si Si Si O Si Si O O Si Si O Si O O O O O Si Si O O O O O O O O O O O Si O Si O O O Si O O O Si O O O O O O O O Si Si O O O O O Hf Hf Hf O O O Hf O O O O O Hf O Hf O Hf O O O O Hf O O Hf O Hf Hf Hf O O Hf Hf O Hf O O O O O Hf O O O O O Hf Hf Hf O Hf O Hf O O O O O O Hf O O O O O Hf O Hf Sr O Sr Sr O Sr Sr Sr O O Sr O O Sr O Sr O O Sr O O Sr Sr O", "tags": "111011101000100000101010100111110001000011100110010010100101111001100101112111111212122221212121122212221112112222121112212121122211112222221121111111111111111111111111", "positions_angstrom": [[3.465, 9.353, 12.744], [8.165, 1.002, 9.014], [1.841, 5.653, 9.338], [2.651, 1.291, 7.032], [3.701, 2.515, 20.805], [9.095, 7.942, 14.901], [2.413, 6.553, 13.99], [8.625, 1.405, 5.922], [9.454, 6.329, 12.712], [2.862, 2.906, 6.962], [1.826, 6.92, 8.315], [10.411, 3.842, 5.873], [3.197, 5.841, 15.181], [6.499, 3.457, 7.196], [7.624, 4.631, 7.24], [4.256, 3.054, 6.041], [7.015, 5.874, 6.416], [8.949, 10.359, 5.5], [9.512, 5.247, 15.166], [7.37, 8.236, 5.374], [8.351, 9.326, 15.485], [3.783, 0.12, 7.07], [3.243, 4.751, 9.616], [3.461, 9.398, 6.038], [9.775, 6.503, 14.228], [7.291, 8.768, 8.58], [8.755, 1.414, 7.566], [9.412, 4.055, 10.711], [0.062, 10.49, 10.916], [7.913, 3.914, 10.153], [1.556, 0.188, 10.066], [5.197, 9.615, 15.019], [2.096, 7.242, 5.169], [6.136, 8.044, 7.69], [7.091, 1.838, 5.436], [1.988, 3.162, 13.332], [9.135, 4.276, 6.786], [0.604, 6.722, 5.656], [6.324, 7.329, 6.227], [3.176, 3.6, 8.421], [0.024, 1.181, 11.99], [2.799, 8.0, 13.363], [7.609, 2.344, 9.726], [7.843, 4.937, 8.804], [9.776, 2.42, 5.291], [7.516, 7.982, 9.945], [1.706, 8.286, 9.186], [1.421, 3.504, 6.456], [3.222, 7.095, 7.492], [9.484, 0.428, 9.754], [3.409, 7.758, 6.014], [8.639, 8.682, 7.621], [6.22, 4.316, 12.838], [4.869, 7.239, 5.505], [2.588, 0.07, 13.216], [10.0, 7.893, 5.392], [8.78, 8.806, 5.973], [3.534, 9.134, 11.066], [7.026, 10.352, 8.828], [6.127, 5.864, 13.284], [3.046, 4.039, 12.541], [4.631, 3.758, 12.818], [4.483, 5.657, 9.795], [5.224, 0.85, 6.845], [3.758, 9.966, 8.531], [2.821, 3.798, 10.897], [6.789, 4.377, 11.242], [0.204, 5.249, 5.036], [0.657, 6.54, 7.274], [2.668, 9.54, 9.715], [5.748, 2.313, 6.324], [6.795, 9.126, 15.175], [0.632, 5.977, 21.265], [0.557, 1.328, 18.811], [7.855, 2.53, 24.959], [9.005, 0.185, 14.95], [7.287, 5.972, 19.241], [4.84, 4.26, 20.796], [4.959, 7.788, 20.856], [0.976, 9.958, 16.465], [0.038, 2.24, 15.815], [2.605, 6.034, 24.952], [2.056, 5.983, 19.644], [10.297, 2.532, 24.901], [8.655, 4.4, 19.619], [7.857, 6.028, 24.954], [2.599, 9.533, 24.956], [10.251, 7.785, 22.945], [9.002, 7.781, 24.531], [6.191, 5.939, 21.286], [6.415, 9.529, 23.431], [6.22, 2.66, 21.331], [9.003, 0.778, 24.533], [8.563, 7.232, 20.107], [7.528, 4.276, 23.142], [9.285, 9.791, 20.149], [6.128, 9.488, 21.305], [3.749, 0.78, 24.532], [5.001, 0.779, 22.947], [7.53, 0.777, 23.145], [10.052, 0.776, 16.965], [5.002, 7.778, 22.945], [3.749, 7.782, 24.528], [3.751, 4.281, 24.533], [10.448, 0.76, 20.741], [1.004, 9.62, 21.372], [2.497, 6.478, 17.744], [1.166, 6.034, 23.425], [10.204, 8.046, 20.818], [3.587, 6.196, 20.904], [6.415, 6.028, 23.43], [7.529, 7.781, 23.143], [5.001, 4.28, 22.948], [10.252, 0.78, 22.946], [5.802, 7.407, 19.059], [10.298, 6.033, 24.899], [3.478, 4.837, 16.962], [6.154, 4.155, 19.228], [1.062, 2.554, 21.207], [2.279, 7.785, 23.137], [2.28, 0.784, 23.14], [6.168, 0.972, 19.295], [6.414, 2.526, 23.432], [7.406, 2.564, 19.606], [1.163, 9.534, 23.426], [3.805, 9.286, 20.26], [4.688, 0.65, 20.595], [10.293, 9.534, 24.901], [1.166, 2.533, 23.428], [2.604, 2.533, 24.957], [8.723, 9.411, 17.072], [0.941, 7.715, 19.305], [9.005, 2.227, 20.833], [3.475, 4.409, 19.114], [5.04, 9.529, 24.899], [9.002, 4.278, 24.529], [5.046, 2.529, 24.905], [5.048, 6.033, 24.905], [7.85, 9.53, 24.964], [2.28, 4.283, 23.142], [0.862, 4.332, 19.217], [10.173, 4.058, 20.856], [10.252, 4.279, 22.943], [2.374, 2.542, 19.137], [2.555, 1.642, 15.116], [4.982, 9.325, 13.353], [7.294, 9.362, 19.032], [9.658, 6.912, 10.517], [10.445, 9.019, 11.473], [6.47, 2.412, 15.89], [9.738, 3.143, 13.503], [9.697, 4.107, 17.271], [7.161, 3.368, 13.734], [8.321, 2.051, 17.762], [5.655, 7.074, 11.233], [4.452, 8.573, 15.968], [4.943, 0.657, 15.369], [0.474, 9.597, 13.808], [3.433, 0.925, 18.876], [10.399, 7.544, 17.138], [8.068, 6.196, 17.464], [2.59, 5.615, 12.671], [2.999, 9.183, 17.884], [5.305, 4.467, 16.494], [0.876, 6.934, 14.512], [0.787, 2.71, 10.151], [6.259, 6.518, 15.618], [2.515, 3.115, 17.105]]}, "structure_after_r2SCAN": {"cell_angstrom": [10.5, 10.5, 30.0], "elements": "Si Si O O O O Si Si O Si Si Si O O Si O O O O O Si Si Si O Si Si O O Si Si O Si O O O O O Si Si O O O O O O O O O O O Si O Si O O O Si O O O Si O O O O O O O O Si Si O O O O O Hf Hf Hf O O O Hf O O O O O Hf O Hf O Hf O O O O Hf O O Hf O Hf Hf Hf O O Hf Hf O Hf O O O O O Hf O O O O O Hf Hf Hf O Hf O Hf O O O O O O Hf O O O O O Hf O Hf Sr O Sr Sr O Sr Sr Sr O O Sr O O Sr O Sr O O Sr O O Sr Sr O", "tags": "111011101000100000101010100111110001000011100110010010100101111001100101112111111212122221212121122212221112112222121112212121122211112222221121111111111111111111111111", "positions_angstrom": [[3.607, 9.532, 12.6], [8.153, 1.013, 9.008], [1.944, 5.671, 9.347], [2.651, 1.291, 7.032], [3.825, 2.739, 20.507], [9.238, 8.164, 14.625], [2.442, 6.73, 13.626], [8.625, 1.405, 5.922], [9.094, 6.202, 12.683], [2.862, 2.906, 6.962], [1.826, 6.92, 8.315], [10.411, 3.842, 5.873], [2.784, 5.911, 14.943], [6.499, 3.457, 7.196], [7.624, 4.631, 7.24], [4.256, 3.054, 6.041], [7.015, 5.874, 6.416], [8.949, 10.359, 5.5], [9.973, 5.648, 15.168], [7.37, 8.236, 5.374], [8.496, 9.554, 15.189], [3.783, 0.12, 7.07], [3.404, 4.819, 9.494], [3.461, 9.398, 6.038], [9.83, 6.687, 13.974], [7.291, 8.768, 8.58], [8.755, 1.414, 7.566], [9.445, 4.015, 10.689], [0.052, 10.507, 10.854], [7.934, 3.903, 10.146], [1.547, 0.213, 10.006], [5.335, 9.884, 14.784], [2.096, 7.242, 5.169], [6.136, 8.044, 7.69], [7.091, 1.838, 5.436], [1.955, 3.45, 12.99], [9.135, 4.276, 6.786], [0.604, 6.722, 5.656], [6.324, 7.329, 6.227], [3.176, 3.6, 8.421], [0.064, 1.172, 11.961], [3.055, 8.198, 13.357], [7.58, 2.351, 9.707], [7.843, 4.937, 8.804], [9.776, 2.42, 5.291], [7.506, 7.99, 9.945], [1.682, 8.301, 9.151], [1.421, 3.504, 6.456], [3.222, 7.095, 7.492], [9.443, 0.413, 9.747], [3.409, 7.758, 6.014], [8.639, 8.682, 7.621], [6.264, 4.437, 12.846], [4.869, 7.239, 5.505], [2.721, 0.272, 12.973], [10.0, 7.893, 5.392], [8.78, 8.806, 5.973], [3.564, 9.144, 10.966], [7.026, 10.352, 8.828], [6.054, 6.0, 13.14], [3.225, 4.218, 12.406], [4.698, 3.785, 12.941], [4.644, 5.736, 9.507], [5.224, 0.85, 6.845], [3.758, 9.966, 8.531], [3.205, 3.866, 10.802], [6.816, 4.343, 11.253], [0.204, 5.249, 5.036], [0.657, 6.54, 7.274], [2.643, 9.553, 9.667], [5.748, 2.313, 6.324], [6.931, 9.4, 14.934], [0.735, 6.248, 20.929], [0.626, 1.57, 18.488], [7.966, 2.784, 24.604], [9.172, 0.391, 14.653], [7.342, 6.196, 18.903], [4.93, 4.487, 20.459], [5.071, 8.04, 20.509], [1.195, 10.338, 16.099], [0.112, 2.476, 15.523], [2.716, 6.288, 24.598], [2.197, 6.254, 19.356], [10.408, 2.786, 24.547], [8.729, 4.646, 19.321], [7.968, 6.282, 24.599], [2.71, 9.787, 24.602], [10.362, 8.039, 22.59], [9.113, 8.035, 24.177], [6.349, 6.186, 20.915], [6.526, 9.783, 23.077], [6.336, 2.92, 20.999], [9.114, 1.032, 24.179], [8.813, 7.475, 19.429], [7.639, 4.53, 22.787], [9.337, 10.039, 19.86], [6.236, 9.741, 20.941], [3.86, 1.034, 24.177], [5.112, 1.033, 22.592], [7.641, 1.031, 22.791], [10.173, 0.98, 16.65], [5.113, 8.033, 22.59], [3.86, 8.036, 24.174], [3.862, 4.535, 24.179], [10.519, 1.0, 20.41], [1.099, 9.869, 21.006], [2.815, 6.807, 17.544], [1.276, 6.288, 23.071], [10.32, 8.303, 20.459], [3.733, 6.419, 20.614], [6.526, 6.282, 23.076], [7.64, 8.035, 22.789], [5.112, 4.534, 22.594], [10.364, 1.034, 22.591], [5.94, 7.688, 18.72], [10.409, 6.287, 24.544], [3.426, 5.076, 16.678], [6.227, 4.364, 18.86], [1.178, 2.814, 20.826], [2.39, 8.039, 22.783], [2.391, 1.038, 22.786], [6.214, 1.255, 18.951], [6.525, 2.78, 23.077], [7.512, 2.809, 19.323], [1.274, 9.788, 23.072], [3.887, 9.5, 19.953], [4.771, 0.873, 20.276], [10.404, 9.788, 24.546], [1.277, 2.787, 23.074], [2.715, 2.787, 24.603], [8.887, 9.614, 16.776], [1.075, 7.981, 18.969], [9.121, 2.494, 20.526], [3.519, 4.617, 18.844], [5.151, 9.783, 24.544], [9.113, 4.532, 24.174], [5.157, 2.783, 24.551], [5.159, 6.287, 24.55], [7.962, 9.784, 24.61], [2.391, 4.537, 22.787], [0.935, 4.653, 18.856], [10.285, 4.322, 20.512], [10.363, 4.533, 22.589], [2.455, 2.752, 18.871], [2.609, 1.88, 14.844], [5.148, 9.607, 13.12], [7.361, 9.673, 18.667], [9.581, 6.919, 10.544], [10.459, 9.026, 11.397], [6.365, 2.707, 15.945], [9.649, 3.285, 13.371], [9.82, 4.209, 17.01], [7.227, 3.608, 13.832], [8.412, 2.209, 17.503], [5.565, 7.153, 11.12], [4.595, 8.805, 15.693], [5.022, 0.906, 15.152], [0.665, 9.745, 13.676], [3.479, 1.126, 18.607], [10.087, 7.512, 17.081], [7.977, 6.262, 17.062], [2.979, 5.852, 12.356], [3.038, 9.369, 17.561], [5.224, 4.811, 16.169], [0.864, 7.157, 13.57], [1.055, 2.794, 10.479], [6.23, 6.835, 15.399], [2.573, 3.287, 16.85]]}, "run_times": ["melt and quench of 2 cells with the learned potential PET-MAD, 64 runs (168 atoms): 3,206 to 5,577 s each on 4 vCPUs (AMD EPYC, Intel Xeon).", "r²SCAN relaxation, 128 runs (168 atoms): 98 to 1,326 s each on 16 vCPUs (AMD EPYC, Intel Xeon).", "HSE06 single point, 4 runs (168 atoms): 426 to 1,154 s each on 16 vCPUs (AMD EPYC, Intel Xeon)."]}